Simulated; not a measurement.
{"formula": "CuSO4·5H2O", "space_group": "P-1", "property": "the band gap in LAK, TASK, mTASK or HLE17, semilocal stand-ins for a hybrid", "method": {"name": "a meta-GGA made for gaps, starting from the crystal as relaxed in r²SCAN+rVV10", "program": "VASP 6.6.1", "settings": {"functional": "mTASK"}, "run_in": "mTASK", "in_general": "Each meta-GGA is self-consistent on the ground state's structure and magnetic order, without spin–orbit coupling. Against measured gaps, our mean signed errors for s–p semiconductors and for insulators over 4.5 eV were: TASK +0.1 and −0.5 eV, mTASK +0.4 and +0.5, LAK −0.2 and −2.4, HLE17 −0.3 and −1.7, and r²SCAN −0.6 and −2.5. All were low for oxides with empty d shells, and TASK averaged −0.7 in oxides and fluorides. VASP gives the levels, and our own scripts find the band edges. Any check in GPAW calls Libxc through a wrapper of our own for LAK and HLE17, and makes some of its PAW files afresh."}, "values": {"band_gap_in_mTASK_in_eV": 1.93, "excess_of_the_least_direct_gap_over_the_band_gap_in_mTASK_in_eV": 0.02}, "structure": {"cell": {"a": 5.948, "b": 6.005, "c": 10.464, "alpha": 77.26, "beta": 82.44, "gamma": 72.66}, "sites": [["Cu", "1a", 0, 0, 0], ["Cu", "1g", 0, 0.5, 0.5], ["H", "2i", 0.0792, 0.1904, 0.7054], ["H", "2i", 0.1222, 0.3093, 0.0946], ["H", "2i", 0.16, 0.6358, 0.8835], ["H", "2i", 0.2237, 0.788, 0.5136], ["H", "2i", 0.24, 0.6039, 0.6489], ["H", "2i", 0.2988, 0.9026, 0.3063], ["H", "2i", 0.3293, 0.1703, 0.6247], ["H", "2i", 0.333, 0.0974, 0.3737], ["H", "2i", 0.3391, 0.1824, 0.8735], ["H", "2i", 0.4267, 0.8942, 0.8896], ["S", "2i", 0.3813, 0.5109, 0.216], ["O", "2i", 0.0165, 0.7329, 0.9242], ["O", "2i", 0.1356, 0.6929, 0.5789], ["O", "2i", 0.1572, 0.2052, 0.6173], ["O", "2i", 0.2106, 0.7491, 0.1874], ["O", "2i", 0.2909, 0.0345, 0.8967], ["O", "2i", 0.3388, 0.3949, 0.3531], ["O", "2i", 0.3662, 0.3617, 0.1237], ["O", "2i", 0.3699, 0.9248, 0.3797], ["O", "2i", 0.3747, 0.4585, 0.8008]], "relaxed_in": "r²SCAN+rVV10", "starting_structure": "a calculated one from the Materials Project"}, "notes_on_the_results": {"notes": ["Band gap in mTASK, by VASP, on the structure and in the magnetic order that r²SCAN+rVV10 gave: 1.93 eV, indirect, from the zone-boundary point k = (0, 0.5, 0.5) to the zone-boundary point k = (0.5, 0, 0). Both edges belong to the minority spin. The least direct gap within one spin is 1.95 eV, at the zone-boundary point k = (0, 0.5, 0.5). Here k is in the reciprocal axes of the conventional cell.", "Band gap in r²SCAN+rVV10 itself, by our DFT code in the ground state: 1.59 eV, indirect, from the zone-boundary point k = (0, 0.5, 0.5) to the zone-boundary point k = (0.5, 0, 0).", "Moments within atomic spheres in mTASK: Cu 0.79 μB (r²SCAN+rVV10 has 0.76)."]}, "run_times": {"this_calculation": ["VASP, mTASK ground state and band-edge search, including its r²SCAN start (42 atoms, 32 k-points, spin-polarised): 77 min on 16 vCPUs (AMD EPYC)."]}}